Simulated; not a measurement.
{"formula": "K2HfSeS2", "space_group": "Cmcm", "property": "refractive index and optical absorption", "method": {"name": "r²SCAN+rVV10 by independent particles, moved to HSE06's gap, without excitons, local fields, phonons or spin–orbit coupling", "program": "dft", "known_error": "In our tests on 54 crystals with direct gaps over 1.2 eV, it missed the refractive index measured below the gap by 3% on average, while Abbe numbers were about a quarter too high, and absorption near the edge was often only half the measured."}, "notes": ["The onsets share the error of HSE06's gap. In our tests on 150 semiconductors to which it gave 1 to 4 eV, HSE06 missed the measured gap by 0.3 eV on average, and was up to about 1 eV too narrow in ionic ones.", "Coordinates of k are in the reciprocal axes of the conventional cell.", "The remaining notes are on the crystal's structure and ground state.", "The gap in r²SCAN+rVV10 is typically 20 to 30% too narrow, by our tests."], "values": {"refractive_index_at_long_wavelengths": 2.14, "electronic_permittivity": 4.58, "refractive_index_at_589_nm": 2.28, "refractive_index_at_589_nm_by_polarisation": {"along a": 2.17, "along b": 2.27, "along c": 2.41}, "birefringence_at_long_wavelengths": 0.143, "birefringence_at_589_nm": 0.248, "abbe_number": null, "onset_of_direct_absorption_at_1_per_μm_eV": 2.6, "onset_above_band_gap_eV": 0.22, "onset_of_direct_absorption_at_10_per_μm_eV": 3.01, "direct_absorption_at_589_nm_per_μm": 0, "efficiency_of_an_ideal_solar_cell_0.5_μm_thick_by_direct_absorption_percent": 9.6}, "structure": {"cell": {"a": 11.757, "b": 8.693, "c": 6.75}, "sites": [["K", "8g", 0.1633, 0.1729, 0.25], ["Hf", "4c", 0, 0.5825, 0.25], ["Se", "4c", 0, 0.8645, 0.25], ["S", "8e", 0.3552, 0, 0]], "relaxed_in": "r²SCAN+rVV10", "starting_structure": "a calculated one from the Open Quantum Materials Database"}, "ground_state": {"method": "r²SCAN+rVV10", "program": "dft", "energy_above_hull_meV_per_atom": 1, "magnetic_order": "none"}, "notes_on_the_results": {"notes": ["Every transition is moved up by 0.53 eV, which makes the least direct gap 2.38 eV, as in HSE06. That is also its band gap.", "The transition across r²SCAN+rVV10's least direct gap, at the zone-boundary point k = (1, 0, 0), is weak: its Kane energy 2|p|²/m is 0.13 eV, as a mean over polarisations (0.00 along a, 0.00 along b and 0.39 along c). The first transition at that point whose mean Kane energy is 1 eV or more lies 0.60 eV higher.", "Some polarisation reaches 1 per μm at 2.52 eV, and at 3.72 eV all of them do, a spread of 1.20 eV. By axis, it is first reached at 2.98 eV along a, 3.72 eV along b and 2.52 eV along c.", "Up to 9 eV, the mean ε₂, smoothed by 0.1 eV, has peaks of 2.3 at 3.1 eV, 6.9 at 4.8 eV and 6.0 at 7.5 eV.", "The mean index rises by 0.1683 from 656 to 486 nm, for an Abbe number of 7.6, which doesn't count, since the crystal absorbs at or near those wavelengths.", "Sunlight (AM1.5G) offers 7.7 mA/cm² above the band gap of 2.38 eV, of which a film 500 nm thick on a mirror, with no reflection at its front, absorbs 5.1. With only the radiative loss of a perfect absorber with that gap, a film's efficiency would be 9.6%.", "The remaining notes are on the crystal's structure and ground state.", "The crystal's relaxation began in space group C2/c with 12 atoms in the primitive cell, and ended within 0.03 Å of the higher symmetry of space group Cmcm."]}, "run_times": {"this_property": ["HSE06 single point with band energies (12 atoms, 36 k-points, bands at 1 k-point): 16 s on 16 vCPUs (AMD EPYC).", "r²SCAN+rVV10 single point with independent-particle optics (12 atoms, 50 k-points, 144 bands, k·p interpolation between the k-points): 90 s on 4 vCPUs (Intel Xeon).", "r²SCAN+rVV10 single point with independent-particle optics (12 atoms, 50 k-points, 1 k-point for the optics, 33 empty bands): 33 s on 4 vCPUs (Intel Xeon).", "Together these used 12 vCPU-minutes."]}}